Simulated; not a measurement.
{"formula": "Y2O3", "space_group": "Pnma", "property": "elastic stiffness", "method": {"name": "r²SCAN, from the stresses under strains of about 1% with the atoms relaxed, at 0 K", "program": "dft", "known_error": "In our tests of r²SCAN on semiconductors and insulators without moments, the bulk modulus was typically 6% from the measured one (167 crystals), and the shear modulus 4%, mostly too high (57)."}, "notes": ["The constants are the independent ones, in Voigt's notation, with x along a and y in the plane of a and b.", "The first three moduli are a polycrystal's, as Hill's means of Reuss's and Voigt's bounds, and they give the sound speeds and the Debye temperature. The hydrostatic bulk modulus is a single crystal's, in the limit of zero pressure. The minimum conductivity is Cahill's estimate of what vibrations alone would carry in the same solid fully disordered, at high temperature, and isn't the crystal's.", "An elastically stable crystal can still have unstable vibrations.", "The remaining notes are on the crystal's structure and ground state.", "The gap in r²SCAN is typically 20 to 30% too narrow, by our tests."], "caution": "The crystal's structure or ground state is in some doubt; see the notes after the results.", "structure": {"cell": {"a": 5.975, "b": 3.315, "c": 12.926}, "sites": [["Y", "4c", 0.1822, 0.25, 0.198], ["Y", "4c", 0.2594, 0.25, 0.9492], ["O", "4c", 0.0255, 0.25, 0.3916], ["O", "4c", 0.1287, 0.25, 0.7806], ["O", "4c", 0.3614, 0.25, 0.5631]], "relaxed_in": "r²SCAN", "starting_structure": "a calculated one from the Materials Cloud three-dimensional crystals database, as copied in the data set Massive Atomic Diversity"}, "values": {"bulk_modulus_GPa": 156, "shear_modulus_GPa": 74.4, "young_modulus_GPa": 193, "poisson_ratio": 0.29, "elastically_stable": true, "elastic_constants_GPa": {"C11": 268, "C12": 97.5, "C13": 118, "C22": 354, "C23": 86.9, "C33": 203, "C44": 59.3, "C55": 82.0, "C66": 70.3}, "density_g_per_cm3": 5.86, "hydrostatic_bulk_modulus_GPa": 153, "bulk_modulus_bounds_GPa": [153, 159], "shear_modulus_bounds_GPa": [71.7, 77.1], "universal_anisotropy_index": 0.42, "bulk_over_shear_modulus": 2.1, "young_moduli_along_x_y_z_GPa": [192, 306, 144], "linear_compressibilities_along_x_y_z_per_TPa": [1.73, 1.55, 3.26], "longitudinal_sound_speed_km_per_s": 6.6, "transverse_sound_speed_km_per_s": 3.56, "mean_sound_speed_km_per_s": 3.98, "debye_temperature_K": 506, "minimum_lattice_thermal_conductivity_W_per_m_K": 1.4}, "measured": ["Measured on Y2O3 (cubic, Ia-3): Debye temperature 465 K (single crystal).", "Measured on Y2O3 (cubic, Ia-3): Debye temperature 487.1 K (polycrystal, 298 K, from elastic constants, resonance).", "Measured on Y2O3 (Ia-3): Poisson's ratio 0.296 (ceramic, dynamic elastic sphere resonance).", "Measured on Y2O3 (Ia-3): Poisson's ratio 0.295 (293 K).", "Measured on Y2O3 (Ia-3): Poisson's ratio 0.31 (ceramic).", "Measured on Y2O3 (Ia-3): Young's modulus 170 GPa (ceramic).", "Measured on Y2O3 (Ia-3): Young's modulus 179.8 GPa (polycrystal, 99.7% dense, ultrasonic).", "Measured on Y2O3 (Ia-3): Young's modulus 175 GPa (298 K).", "Measured on Y2O3 (Ia-3): bulk modulus 148.9 GPa (polycrystal, 99.7% dense, ultrasonic).", "Measured on Y2O3 (Ia-3): bulk modulus 146 GPa (powder, equation of state).", "Measured on Y2O3 (Ia-3): density 5.031 g/cm³ (theoretical density of full-dense solid).", "Measured on Y2O3 (Ia-3): density 5.01 g/cm³ (298 K).", "Measured on Y2O3 (Ia-3): longitudinal speed of sound 6.88 km/s (at room temperature, by a pulse-echo method, on a polycrystal).", "Measured on Y2O3 (cubic, Ia-3): longitudinal speed of sound 6.66 km/s (polycrystal, 298 K, resonance).", "Measured on Y2O3 (Ia-3): shear modulus 67 GPa.", "Measured on Y2O3 (cubic, Ia-3): shear modulus 65.5 GPa (polycrystal, 298 K, resonance).", "Measured on Y2O3 (Ia-3): transverse speed of sound 3.67 km/s (polycrystal, 99.99% dense, ultrasonic pulse-echo).", "Measured on Y2O3 (Ia-3): transverse speed of sound 3.712 km/s (polycrystal, 99.7% dense, ultrasonic).", "Measured on Y2O3 (cubic, Ia-3): transverse speed of sound 3.609 km/s (polycrystal, 298 K, resonance)."], "ground_state": {"method": "r²SCAN", "program": "dft", "energy_above_hull_meV_per_atom": 101, "magnetic_order": "none"}, "notes_on_the_results": {"notes": ["The remaining notes are on the crystal's structure and ground state.", "The crystal lies 101 meV per atom above another structure of this formula, a measured one (COD 1513300) in space group Ia-3."]}, "run_times": {"this_property": ["r²SCAN relaxation in a fixed cell for the elastic constants, 7 runs (20 atoms, 80 k-points): from 9 s (3 steps) to 19 s (5 steps) on 16 vCPUs (AMD EPYC), summing to 1.8 min."]}}